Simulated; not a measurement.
{"formula": "Mn2Fe4Ge2C", "space_group": "Fmmm", "property": "relaxed structure and formation energy", "method": {"name": "r²SCAN", "program": "dft", "known_error": "On magnetic metals in our tests, it missed measured formation enthalpies by 0.08 eV per atom and volumes by 2% on average. Its competing phases and elements may have used any of our builds. Put on one zero, their energies agreed within 0.13 meV per atom in nine of ten, but about one magnetic run in fifty ended in another state."}, "notes": ["A learned potential took the relaxation's first steps, and DFT finished it. No distortion of lower symmetry was looked for, except any that an order of spins or orbitals brings, so the crystal may be unstable against one.", "The hull is built from a list of measured and predicted phases of these elements, in the same method. Most of those were relaxed by a learned potential and then loosely by DFT, which in a few left the potential's cell as it was.", "In our tests the cohesive energies of 22 transition metals missed by 0.4 eV per atom on average, and a compound carries its elements' errors in proportion.", "The states at the Fermi level are averaged over about 0.1 eV.", "A label such as Fe1 counts that element's sites, in the structure's order.", "Our list of phases has no other structure of this formula, so none was compared.", "r²SCAN puts the magnetic metals Cr, Fe and Co too low in energy beside many of their compounds, so one that has been made can seem unstable, most of all where that element is among its competing phases. In our tests, the formation energies of CoSb, Co₂P, Zr₂Co, HfCo₂, FeGe, FeSi and Cr₃Si lay about 0.1 to 0.2 eV per atom above measured ones, but those of Pt's alloys with Cr or Fe (CrPt₃, FePt, FePt₃ and Fe₃Pt) lay about as far below.", "r²SCAN can give a metal moments that are too large, or that the real one lacks, and can choose the wrong order."], "caution": "Some of these results are doubtful; see the notes after them.", "values": {"formation_energy_eV_per_atom": 0.026, "energy_above_hull_meV_per_atom": 135, "cohesive_energy_eV_per_atom": 4.47, "band_gap_eV": 0.0, "states_at_fermi_level_per_eV_per_atom": 0.4, "unenhanced_sommerfeld_coefficient_mJ_per_K2_per_mol_of_atoms": 0.94, "density_g_per_cm3": 7.48, "volume_Å3_per_atom": 12.09, "magnetic_order": "antiferromagnetic", "kind_of_order_is_decided_in_this_method": true, "net_moment_μB_per_formula_unit": 0.0, "dimensions_of_bonding": 3, "is_polar": false, "nearest_neighbours_Å": {"Fe–C": 1.93, "Mn–C": 1.96, "Mn–Ge": 2.59}, "neighbours": {"Mn": "1 C at 1.96 Å, 8 Fe at 2.57 to 2.90 Å and 4 Ge at 2.59 Å", "Fe1": "1 C at 1.98 Å, 5 Fe (2 at 2.44, 2 at 2.76 and 1 at 2.87 Å), 4 Mn (2 at 2.57 and 2 at 2.78 Å) and 4 Ge at 2.84 Å", "Fe2": "1 C at 1.93 Å, 4 Fe (2 at 2.44 and 2 at 2.76 Å), 4 Ge at 2.67 Å and 4 Mn (2 at 2.74 and 2 at 2.90 Å)", "Ge": "4 Mn at 2.59 Å and 8 Fe (4 at 2.67 and 4 at 2.84 Å) [cuboctahedron]", "C": "4 Fe (2 at 1.93 and 2 at 1.98 Å) and 2 Mn at 1.96 Å [CFe₄Mn₂ octahedron]"}, "shortest_distances_of_other_pairs_Å": {"Ge–Ge": 3.41, "Mn–Mn": 3.42}, "lowest_mixture_of_other_formulas": [{"formula": "MnFeGe", "space_group": "Pnma", "share_of_atoms": 0.533, "formation_energy_eV_per_atom": -0.157, "structure_is_by_analogy": true}, {"formula": "Fe9Ge", "space_group": "C2/m", "share_of_atoms": 0.296, "formation_energy_eV_per_atom": -0.05, "structure_is_by_analogy": true}, {"formula": "C", "share_of_atoms": 0.096}, {"formula": "Mn3GeC", "space_group": "Cmcm", "share_of_atoms": 0.074, "formation_energy_eV_per_atom": -0.142, "structure_is_by_analogy": true}], "energy_above_that_mixture_meV_per_atom": 135}, "structure": {"cell": {"a": 6.829, "b": 7.786, "c": 8.187}, "sites": [["Mn", "8i", 0, 0, 0.2389], ["Fe", "8g", 0.2897, 0, 0], ["Fe", "8h", 0, 0.2473, 0], ["Ge", "8f", 0.25, 0.25, 0.25], ["C", "4a", 0, 0, 0]], "relaxed_in": "r²SCAN", "before_relaxation": {"source": "a calculated one from the Alexandria database", "space_group": "I4/mmm", "cell": {"a": 5.284, "c": 7.157}, "sites": [["Mn", "4e", 0, 0, 0.2694], ["Fe", "8h", 0.2533, 0.2533, 0], ["Ge", "4d", 0, 0.5, 0.25], ["C", "2a", 0, 0, 0]]}}, "notes_on_the_results": {"notes": ["The crystal's relaxation began in space group I4/mmm with 9 atoms in the primitive cell, and didn't keep that symmetry.", "The formation energy is relative to antiferromagnetic δ-Mn (lower in r²SCAN than its usual form), ferromagnetic bcc Fe, diamond Ge and graphite.", "The Mn₃GeC in the mixture lies 27 meV per atom below a measured form, which is in space group I4/mcm (COD 1534293).", "Against the structure on which the magnetic orders were first compared, the lowest one's relaxation strains the crystal by up to 7.2% and shifts atoms by up to 0.18 Å."]}, "run_times": {"relaxation_and_ground_state": ["The learned potential PET-OMat, first guess at the structure, which DFT may not use (9 atoms): 16 s on 4 vCPUs (AMD EPYC).", "r²SCAN single point, 22 runs: from 8 s (9 atoms, 432 k-points, light settings) to 35 s (9 atoms, 864 k-points, spin-polarised) on 4 vCPUs (AMD EPYC), summing to 7.2 min.", "r²SCAN single point, 16 runs (spin-polarised): from 7 s (18 atoms, 200 k-points, light settings) to 28 s (18 atoms, 432 k-points) on 16 vCPUs (AMD EPYC), summing to 3.6 min.", "r²SCAN relaxation, 10 runs (spin-polarised): from 9 s (9 atoms, 7×7×7 k-mesh, 5 steps) to 42 s (9 atoms, 7×7×7 k-mesh, 11 steps) on 16 vCPUs (AMD EPYC), summing to 3.3 min.", "r²SCAN single point with band energies (18 atoms, 432 k-points, bands at 188 k-points, spin-polarised): 51 s on 16 vCPUs (AMD EPYC).", "Together these used 2.6 vCPU-hours."]}}